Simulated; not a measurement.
{"title": "Next cycle's ligand exchange, on α-cristobalite SiO₂(101) with 4.9 single silanols per nm²: first YCp₃ binds at O–H and loses Cp as CpH; then H₂O replaces the grafted group's Cp with OH, releasing CpH (twice); and in this step AlMe₃ monomer binds at the grafted group's O–H and loses Me as CH₄", "sort": "next cycle's ligand exchange", "process": "Steps of this sort occur in a precursor's half-cycle of atomic layer deposition. These molecules and this surface are one of many combinations that were calculated for comparison, and need not be a working process.", "equation": "Y–O–H* + AlMe₃ → Y–O–AlMe₂* + CH₄", "notation": "A star marks what is bound to the surface. The atoms before a grafted atom count the surface's hydrogens that its ligands have taken, and it may be bonded to more. Cp is cyclopentadienyl and Me is methyl. AlMe₃ arrives as a monomer. Such compounds can form dimers or chains, and the energies leave out what it takes to part those.", "surface": "α-cristobalite SiO₂(101) with 4.9 single silanols per nm², carrying the product of O–H* + YCp₃ → O–Y(C₅H₅)₂* + CpH, and then of O–Y(C₅H₅)₂* + H₂O → O–Y(C₅H₅)(OH)* + CpH, and then of O–Y(C₅H₅)(OH)* + H₂O → O–Y(OH)₂* + CpH. Its Y atom is bonded to three O and one OH of the face's own", "molecules": ["YCp₃, tris(cyclopentadienyl)yttrium", "H₂O, water", "AlMe₃, trimethylaluminium (TMA)", "CH₄, methane"], "series": [{"series": "on α-cristobalite SiO₂(101) with 4.9 single silanols per nm²: first YCp₃ binds at O–H and loses Cp as CpH; then H₂O replaces the grafted group's Cp with OH, releasing CpH (twice); and in this step MMe₃ binds at the grafted group's O–H and loses Me as CH₄", "what_changes": "the central atom M", "here": "Al (monomer)"}, {"series": "on α-cristobalite SiO₂(101) with 4.9 single silanols per nm², at a grafted M–OH: AlMe₃ monomer binds at O–H and loses Me as CH₄", "what_changes": "the hydroxide or amide that is grafted beneath", "here": "Y(OH)₂"}], "method": {"slab": "The slab was cut from the bulk crystal, with two sheets of tetrahedra. Its lowest layers are held at the bulk's places, and their cut bonds are capped with H. Its top was annealed with the learned potential PET-MAD-S 1.6, and r²SCAN+rVV10 then chose among several forms. The cell has r²SCAN+rVV10's own lattice constants. For this record DFT relaxed all but the 40 held atoms of the slab's 116 (YSi₃₂H₁₇O₆₆), in a periodic cell of 12.86 by 12.86 Å at 99° (1.63 nm²) that is 27.5 Å high. Any DFT that went into making the slab beforehand, as for its lattice constants, was done in our DFT code, another plane-wave PAW code.", "dft": "Plane-wave PAW DFT in VASP 6.6.1, with a cutoff of 500 eV, the Γ point alone, Gaussian smearing of 0.01 eV and a dipole correction. Each gas is one molecule in a box, at the same cutoff. The PAW datasets are VASP's Al, C_GW_new, H_GW, O_GW_new, Si and Y_sv, whose projectors are applied in real space on slabs. Structures were converged on r²SCAN+rVV10's own forces, to 0.03 eV/Å unless a doubt says otherwise, by our optimiser, in which a learned potential only chooses the next point. Each energy is then a single point from a fresh start, with its total moment held at a whole number. Where a closed shell on a slab had orbitals that polarise easily, or a narrow gap, a start with opposed moments was tried too, and a triplet if that won, if the gap was narrow or, in r²SCAN+rVV10, if one atom had filled and empty levels close together. A molecule with a small gap was tried at other total moments. Other methods began from r²SCAN+rVV10's moments, and on a slab kept an open shell's total. The lowest state is given, and that search can miss a lower one. The values in HSE06-D3(BJ), rev-vdW-DF2 and RPBE are such single points on r²SCAN+rVV10's structures, and not those methods' own minima or saddles. RPBE has no dispersion term, so can put a state that dispersion binds, as it does a large adsorbed molecule, far too high. Short launches in RPBE start each run, seed its spins, and print the charges of r²SCAN+rVV10's orbitals, which they then hold still. Their energies and forces, of which VASP can warn, aren't used.", "search": "Paths were searched with the potential PET-MAD (PET-MAD-S 1.6, learned from r²SCAN without spin), with D3(BJ) added. From 2 choices of reacting atoms it relaxed 269 poses with the bonds half made, tried to climb from 37 of them to saddles, and drove the bonds from 20 other starts, and found 56 paths, repeats included. A second learned potential made 165 further searches for saddles and relaxed 200 poses of the adsorbed gas. The path that is given began as the second potential's proposal. 6 of the lowest paths were then tried in DFT. The record gives one that runs downhill from the gas if there is one, and otherwise the lowest, preferring those without side reactions. Each saddle has a negative curvature in DFT, and was followed down on both sides. A lower path, or another reaction altogether, may exist. Any barrier between the gas and the path's start wasn't searched for in DFT.", "clusters": "A value “on a cluster” is the slab's in HSE06-D3(BJ), plus the named method's less HSE06-D3(BJ)'s on C3H20AlO6Si2Y, which is cut from each structure around the reacting atoms, with H on its 7 cut bonds. A gas is its own cluster. Those runs are PySCF's, all-electron and scalar-relativistic (X2C), with density fitting and no counterpoise correction. The functionals are in x2c-TZVPPall with added diffuse functions, and the VV10 and rVV10 terms are evaluated on densities that were converged without them. Whatever the cluster leaves out, such as most of a molecule's binding by dispersion, stays the hybrid's. As a test of the cut, the change from r²SCAN+rVV10 to HSE06-D3(BJ) in the barrier differs by 0.03 eV between cluster and slab, or 3% of that value. In six other cases, ωB97M-V's values on a cluster lay a mean 0.07 eV (6%) from its values on the whole slab in our DFT code, mostly binding more, and 0.19 eV (25%) for one adsorption.", "zero_point_terms": "They are harmonic, from the vibrations of 16 atoms at and around the reacting bonds, with all the others held. Each is for r²SCAN+rVV10's own states, and needn't suit a method whose value is between others. DFT's are from central differences of 0.03 Å, which soften the turning of an X–H, so that a free H₂'s or HF's reads up to about 200i cm⁻¹. "}, "known_errors": ["This sort of step missed our check against measurements. Against 4 measured apparent activation energies, of silanes with silica's OH and of water with Al–CH₃, with zero-point terms added, r²SCAN+rVV10 was off by 0.27 eV on average (31% of their mean size), and too low in 2. On the same structures the error was 0.26 eV (30%) in HSE06-D3(BJ), 0.28 eV (33%) in rev-vdW-DF2, 0.48 eV (56%) in RPBE. Of 5 differences over 0.3 eV between those cases, r²SCAN+rVV10 had the right sign in 3, and was off by 0.45 eV (55%) on average. One reference was measured in supercritical CO₂, and one is our slope through two measured rates. No barrier of a metal precursor, or on a nitride, was checked. As a rough test of energies, one molecule's ligand exchanges in r²SCAN+rVV10 released this share of a whole cycle's measured heat, which includes the film's condensation: 72% for Al₂O₃. These checks, and any counts of repeated searches, are from calculations in our DFT code, another code. On our DFT code's structures for 81 cases, VASP's barriers and energies differed from that code's by a mean 0.016 eV in r²SCAN+rVV10 (1.4% of their mean size), by 0.009 eV or less in HSE06-D3(BJ) and RPBE (under 1%), and by 0.031 eV in rev-vdW-DF2 (3%). In the 38 quickest of 64 cases that were repeated whole, r²SCAN+rVV10's values differed by a median 0.013 eV (1%). But three of those searches ended with another path or site, and had values up to fourfold, or 1.5 eV, apart.", "In 97 random steps of this kind, searched with one potential, a second search with twice the tries found a path more than 0.1 eV lower, or one with no barrier, in 16, where barriers averaged 0.9 eV. Three slower ones hadn't ended, and neither search can find a mechanism that wasn't among its routes.", "In our DFT code, a finer k-mesh moved barriers and reaction energies by under 0.01 eV on average (under 1%), and by 0.17 eV at most.", "Energies are electronic ones, extrapolated to no smearing, with no zero-point, thermal or entropy terms and no spin–orbit coupling. They hold for this slab and coverage, and the slab's size wasn't varied for this case."], "doubts": ["Some of these results are doubtful; see the notes after them."], "reacting_bonds": {"site_and_mechanism": "at an OH bonded to one Y, with that group's own hydrogen", "bonds_to_form": ["H116–C122", "Al117–O114"], "bonds_to_break": ["O114–H116", "Al117–C122"]}, "outcome": "One saddle was found on the path.", "values": [{"quantity": "barrier", "definition": "The energy of the saddle less that of the path's start.", "eV": {"r²SCAN+rVV10": 1.16, "HSE06-D3(BJ)": 1.2, "rev-vdW-DF2": 1.08, "RPBE": 0.97, "ωB97M-V on a cluster": 1.37}, "agreement": "The slab's 3 methods with dispersion span 0.12 eV, or 10% of r²SCAN+rVV10's value.", "zero_point_term_to_add_eV": {"r²SCAN+rVV10": -0.09}}, {"quantity": "saddle's energy from the gas", "definition": "The energy of the saddle less that of the reactants apart. It's negative where the saddle lies below the gas's level.", "eV": {"r²SCAN+rVV10": -0.95, "HSE06-D3(BJ)": -0.83, "rev-vdW-DF2": -0.75, "RPBE": -0.06, "ωB97M-V on a cluster": -0.73}, "agreement": "The slab's 3 methods with dispersion agree on the sign, and span 0.20 eV, or 21% of r²SCAN+rVV10's value. RPBE, without dispersion, has the same sign as r²SCAN+rVV10.", "zero_point_term_to_add_eV": {"r²SCAN+rVV10": 0.0}}, {"quantity": "reverse barrier", "definition": "The energy of the saddle less that of the path's end.", "eV": {"r²SCAN+rVV10": 1.61, "HSE06-D3(BJ)": 1.71, "rev-vdW-DF2": 1.64, "RPBE": 1.82, "ωB97M-V on a cluster": 1.78}, "agreement": "The slab's 3 methods with dispersion span 0.10 eV, or 6% of r²SCAN+rVV10's value.", "zero_point_term_to_add_eV": {"r²SCAN+rVV10": -0.11}}, {"quantity": "adsorption energy", "definition": "The energy of the path's start less that of the reactants apart. It's negative where the gas binds, before it reacts. Only places near the reacting sites were searched.", "eV": {"r²SCAN+rVV10": -2.12, "HSE06-D3(BJ)": -2.03, "rev-vdW-DF2": -1.83, "RPBE": -1.03, "ωB97M-V on a cluster": -2.1}, "agreement": "The slab's 3 methods with dispersion agree on the sign, and span 0.29 eV, or 14% of r²SCAN+rVV10's value. RPBE, without dispersion, has the same sign as r²SCAN+rVV10.", "zero_point_term_to_add_eV": {"r²SCAN+rVV10": 0.09}}, {"quantity": "reaction energy", "definition": "The energy of the products apart less that of the reactants apart. It's negative where the step releases energy. The surface after was relaxed from this path's end, and may not be in its lowest form.", "eV": {"r²SCAN+rVV10": -2.48, "HSE06-D3(BJ)": -2.44, "rev-vdW-DF2": -2.32, "RPBE": -1.92, "ωB97M-V on a cluster": -2.42}, "agreement": "The slab's 3 methods with dispersion agree on the sign, and span 0.16 eV, or 6% of r²SCAN+rVV10's value. RPBE, without dispersion, has the same sign as r²SCAN+rVV10.", "zero_point_term_to_add_eV": {"r²SCAN+rVV10": 0.1}}, {"quantity": "reaction energy to the lowest product found", "definition": "The same equation's energy, to the lowest product of a separate search over sites and conformers, which a learned potential proposed and DFT relaxed. No path to that product was calculated. This case's series take this value. Its route or site, before it relaxed: at an OH on Y, with the proton of a neighbour, an OH bonded to one Si and one Y, with the protons on and beside the graft free to move. In it O104 is bonded to Si81, Al117 and Y110; O111 is bonded to H113, H112 and Y110; H112 is bonded to O111; H113 is bonded to O111; O114 is bonded to H116, Al117 and Y110; H116 is bonded to O114; Al117 is bonded to O104, O114, C126 and C118.", "eV": {"r²SCAN+rVV10": -3.7, "HSE06-D3(BJ)": -3.61, "rev-vdW-DF2": -3.44, "RPBE": -2.95}, "agreement": "The slab's 3 methods with dispersion agree on the sign, and span 0.26 eV, or 7% of r²SCAN+rVV10's value. RPBE, without dispersion, has the same sign as r²SCAN+rVV10."}, {"quantity": "reaction energy before anything leaves", "definition": "The energy of the path's end less that of the reactants apart.", "eV": {"r²SCAN+rVV10": -2.56, "HSE06-D3(BJ)": -2.54, "rev-vdW-DF2": -2.39, "RPBE": -1.88, "ωB97M-V on a cluster": -2.5}, "agreement": "The slab's 3 methods with dispersion agree on the sign, and span 0.17 eV, or 7% of r²SCAN+rVV10's value. RPBE, without dispersion, has the same sign as r²SCAN+rVV10.", "zero_point_term_to_add_eV": {"r²SCAN+rVV10": 0.11}}, {"quantity": "desorption energy of what leaves", "definition": "The energy of the products apart less that of the path's end. It includes the surface's relaxation afterwards, and no barrier to it was searched for.", "eV": {"r²SCAN+rVV10": 0.08, "HSE06-D3(BJ)": 0.1, "rev-vdW-DF2": 0.07, "RPBE": -0.04, "ωB97M-V on a cluster": 0.09}, "agreement": "The slab's 3 methods with dispersion agree on the sign, and span 0.03 eV. RPBE, without dispersion, has the opposite sign to r²SCAN+rVV10.", "zero_point_term_to_add_eV": {"r²SCAN+rVV10": -0.02}}], "rate_constants": {"about": "log₁₀ of rates in s⁻¹ over one saddle at one site, by harmonic transition-state theory. Each takes its method's energies, and r²SCAN+rVV10's quantum vibrations of the atoms that the zero-point terms cover, with those under 50 cm⁻¹ raised to that. The spread is that of the methods with dispersion. It isn't the whole error, since tunnelling, other paths, anharmonic motion and the other atoms' entropy are left out. None is given where a barrier is too low for the theory, or from a molecule that the method binds by under 3kT. They haven't been checked against measurements, and aren't rates of growth or etching.", "tables": [{"of": "From the path's start over the saddle. The molecule can desorb instead, so this doesn't rank gases by how readily they react.", "rates": [{"celsius": 100, "log10_per_second": {"r²SCAN+rVV10": -1.6, "HSE06-D3(BJ)": -2.0, "rev-vdW-DF2": -0.5, "RPBE": 0.9, "ωB97M-V on a cluster": -4.4}, "spread_in_decades": 3.9}, {"celsius": 200, "log10_per_second": {"r²SCAN+rVV10": 1.5, "HSE06-D3(BJ)": 1.1, "rev-vdW-DF2": 2.4, "RPBE": 3.5, "ωB97M-V on a cluster": -0.7}, "spread_in_decades": 3.1}, {"celsius": 300, "log10_per_second": {"r²SCAN+rVV10": 3.5, "HSE06-D3(BJ)": 3.2, "rev-vdW-DF2": 4.2, "RPBE": 5.2, "ωB97M-V on a cluster": 1.7}, "spread_in_decades": 2.5}, {"celsius": 400, "log10_per_second": {"r²SCAN+rVV10": 4.9, "HSE06-D3(BJ)": 4.7, "rev-vdW-DF2": 5.5, "RPBE": 6.3, "ωB97M-V on a cluster": 3.4}, "spread_in_decades": 2.1}]}]}, "notes": ["In the search for the lowest product the protons around the graft could move. So its bridging O usually keeps an H, with a neighbouring group having lost one instead, and the graft can gain a further bond to the surface. The equation shows neither.", "HSE06-D3(BJ)'s exact exchange is on VASP's coarser grid (PRECFOCK = Fast). "], "states": {"about": "All of these are r²SCAN+rVV10's, unless a key names another method. An atom's number is its place in the cell, and a bonded neighbour is any atom within about 1.3 times the sum of the covalent radii, which at a saddle can be a mere contact. Energies count from the surface before the step, with any arriving gas far away. An imaginary wavenumber is from DFT's curvature along a direction that the optimiser's model gave, so its size is roughly a lower limit. Stiff vibrations are the harmonic ones above 1300 cm⁻¹, of the atoms around the reacting bonds alone. A slab's gap and edges are those of the whole thin slab at its k-points, surface states and underside included, so they aren't the material's own. Where a molecule has no bound empty level, its LUMO is a state of its box. The dipole is the whole cell's, and is positive where its positive end is on top. Bader's charges are from VASP's smooth valence density, in basins that critic2 found, and in tests lay up to 0.23 e from those of our DFT code (about 6% of Si's, and 10% of H's). ", "in_order": [{"state": "the surface before the step", "is": "a minimum", "lengths_Å": {"O114–H116": 0.95}, "stiff_vibrations_per_cm": [3930], "bonded_neighbours_Å": {"O114": "H116 0.95, Y110 2.03", "H116": "O114 0.95"}, "bader_charges_e": {"O114": -1.39, "H116": 0.64}, "gap_eV": {"r²SCAN+rVV10": 5.63, "HSE06-D3(BJ)": 6.6}, "band_edges_from_the_vacuum_eV": {"r²SCAN+rVV10": {"highest_filled": -6.86, "lowest_empty": -1.23}, "HSE06-D3(BJ)": {"highest_filled": -7.75, "lowest_empty": -1.15}}, "dipole_e_Å": 0.36}, {"state": "the arriving gas", "is": "a molecule of AlC₃H₉", "lengths_Å": {"Al117–C122": 1.95}, "bonded_neighbours_Å": {"Al117": "C122 1.95, C118 1.95, C126 1.95", "C122": "H123 1.09, H124 1.10, H125 1.10, Al117 1.95"}, "bader_charges_e": {"Al117": 2.25, "C122": -0.66}, "homo_lumo_gap_eV": {"r²SCAN+rVV10": 5.73, "HSE06-D3(BJ)": 6.39}}, {"state": "the path's start", "is": "a minimum", "energy_eV": -2.12, "lengths_Å": {"H116–C122": 3.26, "Al117–O114": 1.84, "O114–H116": 0.96, "Al117–C122": 1.96}, "bonded_neighbours_Å": {"O114": "H116 0.96, Al117 1.84, Y110 2.22", "H116": "O114 0.96", "Al117": "O114 1.84, C122 1.96, C118 2.00, C126 2.04", "C122": "H124 1.10, H125 1.10, H123 1.10, Al117 1.96"}, "bader_charges_e": {"O114": -1.45, "H116": 0.65, "Al117": 2.33, "C122": -0.65, "sum over the atoms from the gas": 0.04}, "gap_eV": {"r²SCAN+rVV10": 4.65, "HSE06-D3(BJ)": 5.38}, "dipole_e_Å": 0.08, "other_bonds_since_the_reactants": "Y110–C126 formed"}, {"state": "the saddle", "is": "a saddle", "energy_eV": -0.95, "lengths_Å": {"H116–C122": 1.44, "Al117–O114": 1.79, "O114–H116": 1.24, "Al117–C122": 2.15}, "angles_deg": {"O114–H116–C122": 156, "Al117–C122–H116": 54, "H116–O114–Al117": 67, "C122–Al117–O114": 83}, "imaginary_wavenumber_per_cm": 1292, "bonded_neighbours_Å": {"O114": "H116 1.24, Al117 1.79, Y110 2.13", "H116": "O114 1.24, Al117 1.74", "Al117": "H116 1.74, O114 1.79, C126 1.97, C118 1.97, C122 2.15", "C122": "H123 1.09, H124 1.09, H125 1.10, Al117 2.15"}, "bader_charges_e": {"O114": -1.46, "H116": 0.43, "Al117": 2.34, "C122": -0.57}, "gap_eV": {"r²SCAN+rVV10": 5.03, "HSE06-D3(BJ)": 5.67}, "dipole_e_Å": 0.49}, {"state": "the path's end", "is": "a minimum", "energy_eV": -2.56, "lengths_Å": {"H116–C122": 1.09, "Al117–O114": 1.72, "O114–H116": 2.65, "Al117–C122": 3.73}, "bonded_neighbours_Å": {"O114": "Al117 1.72, Y110 2.02", "H116": "C122 1.09", "Al117": "O114 1.72, O104 2.05, C118 1.96, C126 1.99", "C122": "H123 1.09, H124 1.09, H125 1.09, H116 1.09"}, "bader_charges_e": {"O114": -1.51, "H116": 0.02, "Al117": 2.36, "C122": -0.03}, "gap_eV": {"r²SCAN+rVV10": 4.18, "HSE06-D3(BJ)": 4.82}, "dipole_e_Å": 0.16, "other_bonds_since_the_reactants": "O104–Al117 formed, and O78–Y110 and O104–Y110 parted"}, {"state": "the surface after the step", "is": "a minimum", "lengths_Å": {"Al117–O114": 1.72}, "bonded_neighbours_Å": {"O114": "Al117 1.72, Y110 2.02", "Al117": "O114 1.72, O104 2.05, C118 1.96, C126 1.99"}, "bader_charges_e": {"O114": -1.51, "Al117": 2.36}, "gap_eV": {"r²SCAN+rVV10": 4.18, "HSE06-D3(BJ)": 4.81}, "band_edges_from_the_vacuum_eV": {"r²SCAN+rVV10": {"highest_filled": -5.73, "lowest_empty": -1.55}, "HSE06-D3(BJ)": {"highest_filled": -6.35, "lowest_empty": -1.54}}, "dipole_e_Å": 0.16, "other_bonds_since_the_reactants": "O104–Al117 formed, and O78–Y110 and O104–Y110 parted"}, {"state": "the leaving gas", "is": "a molecule of CH₄", "lengths_Å": {"H116–C122": 1.09}, "bonded_neighbours_Å": {"H116": "C122 1.09", "C122": "H116 1.09, H123 1.09, H125 1.09, H124 1.09"}, "bader_charges_e": {"H116": 0.0, "C122": 0.05}, "homo_lumo_gap_eV": {"r²SCAN+rVV10": 9.68, "HSE06-D3(BJ)": 10.15}}]}, "structures": {"about": "Positions in Å of the reacting groups and the atoms that hold them, with the vacuum along +z. The slab is periodic in its plane, so two bonded atoms may be printed a cell apart. The minima and saddles are r²SCAN+rVV10's.", "the path's start": "O104 4.62 11.79 14.28; Y110 2.42 12.88 14.82; O114 3.11 12.45 16.88; H116 2.70 12.01 17.62; Al117 4.64 13.46 17.10; C118 6.23 12.30 16.77; H119 6.04 11.22 16.75; H120 6.92 12.44 17.62; H121 6.84 12.55 15.89; C122 4.59 14.36 18.84; H123 4.56 13.64 19.67; H124 3.72 15.02 18.97; H125 5.48 14.98 19.02; C126 4.38 14.80 15.58; H127 5.34 15.30 15.75; H128 4.41 14.62 14.49; H129 3.61 15.56 15.75", "the saddle": "O104 4.64 11.83 14.26; Y110 2.43 12.90 14.80; O114 3.60 13.38 16.50; H116 3.85 13.73 17.66; Al117 5.33 13.81 16.74; C118 6.60 12.30 16.64; H119 6.15 11.32 16.84; H120 7.39 12.42 17.39; H121 7.13 12.25 15.68; C122 4.68 14.17 18.76; H123 4.51 13.37 19.47; H124 4.10 15.05 19.06; H125 5.73 14.47 18.90; C126 5.88 15.47 15.84; H127 6.89 15.80 16.13; H128 5.90 15.24 14.77; H129 5.17 16.29 16.01", "the path's end": "O104 4.95 11.71 14.32; Y110 1.30 12.83 15.22; O114 3.05 12.71 16.22; H116 3.51 14.29 18.29; Al117 4.75 12.88 15.99; C118 5.96 11.92 17.20; H119 5.61 10.90 17.41; H120 6.05 12.42 18.17; H121 6.97 11.84 16.79; C122 4.03 14.89 19.05; H123 3.97 14.38 20.01; H124 3.56 15.87 19.12; H125 5.07 15.01 18.76; C126 5.32 14.66 15.32; H127 6.40 14.70 15.13; H128 4.79 14.98 14.41; H129 5.08 15.40 16.10"}, "notes_on_the_results": {"doubts": ["On the prepared surface one OH had gained or lost an atom, which the equations don't show."]}, "run_times": ["search for the lowest product with the learned potential PET-MAD and D3(BJ), 4 runs (127 to 143 atoms): 456 to 962 s each on 16 vCPUs (AMD EPYC).", "first guesses at the step's saddles with the learned potential PET-MAD and D3(BJ), 4 runs (127 to 143 atoms): 312 to 660 s each on 16 vCPUs (AMD EPYC, Intel Xeon).", "relaxations with a learned potential, and not DFT, 5 runs (116 to 132 atoms): 39 to 54 s each on one shared H100.", "checks of the proposed structures with the learned potential PET-MAD and D3(BJ), 5 runs (127 to 143 atoms): 60 to 378 s each on 8 vCPUs (AMD EPYC, Intel Xeon).", "search for the step's paths with the learned potential PET-MAD and D3(BJ) (129 atoms): 5,108 s on 16 vCPUs (AMD EPYC).", "searches for saddles and their ends with a learned potential, and not DFT, 3 runs (129 atoms): 35 to 302 s each on one shared H100.", "relaxations with the learned potential PET-MAD and D3(BJ), 2 runs (124 atoms): 59 to 232 s each on 16 vCPUs (AMD EPYC).", "single points of a molecule or a capped cluster in HSE06-D3(BJ), ωB97M-V, r²SCAN+rVV10, in a triple-zeta basis, in PySCF, 3 runs (5 to 20 atoms): 10 to 214 s each on 8 vCPUs (AMD EPYC, Intel Xeon).", "single points of a molecule or a capped cluster in HSE06-D3(BJ), ωB97M-V, r²SCAN+rVV10, in a triple-zeta basis, in PySCF, 4 runs (28 to 33 atoms): 313 to 550 s each on 16 vCPUs (AMD EPYC, Intel Xeon)."]}